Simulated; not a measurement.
{"formula": "Mg6Cu2In", "space_group": "Immm", "property": "Bader charges", "method": {"name": "r²SCAN, with Bader's analysis of the density", "program": "our DFT code", "known_error": "In our tests on over 100 crystals, our DFT code's and VASP's mean charges of an element differed by 0.01 e in the median, and by about 0.3 e at most, in perchlorates, where our DFT code's match a calculation with all the electrons."}, "notes": ["Sites are numbered by element in the order of the structure's list, and are given only where an element's atoms differ by 0.05 e or more.", "A Bader charge is not an oxidation state: in a salt it's usually smaller, and in an alloy it also counts how the atoms share the space.", "Our own script averages the atoms' charges, and gives any maximum of the density on a bond between two like atoms of a non-metal or metalloid to those atoms.", "Electrons between the atoms, as in an electride, count as an atom's unless the density has a maximum there."], "values": {"mean_charges_e": {"Mg": 1.37, "Cu": -2.74, "In": -2.76}, "charges_of_unlike_sites_e": {"Mg1": 1.35, "Mg2": 1.35, "Mg3": 1.42, "Cu1": -2.57, "Cu2": -2.9, "In1": -1.9, "In2": -3.62}, "mean_basin_volumes_Å3": {"Mg": 8.8, "Cu": 37.3, "In": 50.2}}, "structure": {"cell": {"a": 8.296, "b": 8.805, "c": 9.72}, "sites": [["Mg", "8l", 0, 0.1936, 0.1697], ["Mg", "8m", 0.2953, 0, 0.2484], ["Mg", "8n", 0.312, 0.2891, 0], ["Cu", "4e", 0.1619, 0, 0], ["Cu", "4i", 0, 0, 0.3761], ["In", "2b", 0, 0.5, 0.5], ["In", "2d", 0.5, 0, 0.5]], "relaxed_in": "r²SCAN", "starting_structure": "a calculated one from the Alexandria database"}, "ground_state": {"method": "r²SCAN", "program": "our DFT code", "energy_above_hull_meV_per_atom": 22, "magnetic_order": "none"}, "run_times": {"this_property": ["Our DFT code, r²SCAN single point with Bader charges (18 atoms, 256 k-points): 16 s on 16 vCPUs (AMD EPYC)."]}}